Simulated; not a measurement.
{"formula": "W3O7(PO4)", "space_group": "P2_12_12_1", "property": "surface energy and work function", "of": {"face": "(0 0 1)", "termination": "O, with WO at 0.71 Å, O at 1.45 Å, O at 1.57 Å and WO at 2.23 Å beneath it as cut"}, "method": {"name": "r²SCAN on a slab", "program": "dft", "known_error": "In our r²SCAN tests, work functions were 0.2 eV too low on average and up to 0.7 (37 faces of 16 crystals), and five elements' mean surface energies within 21% of measurement; compounds' are untested."}, "notes": ["The surface stress is rough: in our test on one face of a metal, it went from 0.8 to 1.9 N/m with the mesh and the thickness.", "The cut parts a slightly buckled plane of atoms, and a face that ends in the whole plane can have very different values.", "The cut breaks 11.4 W–O (1.88 to 1.91 Å) bonds per nm², for the two new faces together.", "The slab's atoms weren't shaken in DFT, so any distortion that orders the orbitals at the face may have been missed. In our tests with a U on six faces whose ions have a choice of orbitals, shaking lowered two surface energies, by 12 and 23%.", "The slab is bare and stoichiometric. A learned potential (PET-OMat) chose its cut and starting positions, from which r²SCAN relaxed it. A reconstruction may have been missed, and no other thickness was tried.", "The values leave out spin–orbit coupling."], "caution": "Some of these results are doubtful; see the notes after them.", "values": {"surface_energy_J_per_m2": 0.75, "work_function_eV": 6.27, "tensile_surface_stress_averaged_over_directions_N_per_m": -1.2, "outer_atoms_move_out_from_slab_middle_A": {"O": 0.61}}, "structure": {"cell": {"a": 5.325, "b": 6.59, "c": 23.638}, "sites": [["W", "4a", 0.2434, 0.2422, 0.0966], ["W", "4a", 0.2453, 0.5842, 0.969], ["W", "4a", 0.2454, 0.9209, 0.8405], ["P", "4a", 0.2372, 0.8853, 0.2039], ["O", "4a", 0.0168, 0.0988, 0.8691], ["O", "4a", 0.012, 0.428, 0.1364], ["O", "4a", 0.014, 0.2774, 0.3036], ["O", "4a", 0.0157, 0.7641, 0.0026], ["O", "4a", 0.026, 0.5967, 0.431], ["O", "4a", 0.0265, 0.9308, 0.5637], ["O", "4a", 0.0421, 0.2522, 0.6895], ["O", "4a", 0.2382, 0.0533, 0.766], ["O", "4a", 0.2446, 0.0771, 0.1672], ["O", "4a", 0.2441, 0.4151, 0.0344], ["O", "4a", 0.2533, 0.2441, 0.4025]], "relaxed_in": "r²SCAN", "starting_structure": "a measured one from the Crystallography Open Database", "slab": {"atoms": 60, "thickness_A": 23.6, "surface_cell": {"a": 5.32, "b": 6.59, "gamma": 90.0}}}, "ground_state": {"method": "r²SCAN", "program": "dft", "energy_above_hull_meV_per_atom": 0, "magnetic_order": "none"}, "notes_on_the_results": {"notes": ["Relaxing moves O atoms by up to 1.6 Å, so the values are of a face that has rearranged, and may no longer end as it was cut.", "In r²SCAN+U (U = 3 eV on W) the crystal is a metal. Here it's relaxed and cut without the U, which our slabs keep only for closed shells, or for magnets with a clear gap. The slab's d or f electrons may still have settled in other orbitals than the crystal's, which isn't checked directly.", "Another cut of this face gives 0.96 J/m².", "The remaining notes are on the crystal's structure and ground state.", "The ground state's Fermi level lies about 0.5 eV above a gap of about 1.6 eV, with 4 electrons between them for every 60 atoms."]}, "run_times": {"this_property": ["The learned potential PET-OMat, first guess at the structure, which DFT may not use (60 atoms): 24 s on 4 vCPUs (Intel Xeon).", "The learned potential PET-OMat, screening and relaxations of candidate slabs, 6 runs: from 9 s (at most 112 atoms) to 32 min (at most 200 atoms, 12 faces) on 16 vCPUs (Intel Xeon), summing to 48 min.", "r²SCAN relaxation in a fixed cell, 4 runs (cell with vacuum): from 1.9 min (60 atoms, 42 k-points, 9 steps) to 6.7 min (120 atoms, 14 k-points, 12 steps) on 16 vCPUs (AMD EPYC), summing to 15 min.", "r²SCAN single point, 7 runs: from 81 s (60 atoms, 99 k-points, cell with vacuum) to 4.3 min (60 atoms, 363 k-points) on 16 vCPUs, summing to 20 min.", "r²SCAN single point with band energies (120 atoms, 27 k-points, bands at 10 k-points, cell with vacuum): 4.4 min on 16 vCPUs (AMD EPYC).", "Together these used 23 vCPU-hours.", "These runs were for 4 cuts of its faces together."]}}